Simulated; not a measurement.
{"material": "amorphous Ge₄₃Si₂₄Se₃₃", "family": "infrared chalcogenide glasses", "design": {"base": "Ge", "second": "Se", "second_percent": 33, "third": "Si", "third_percent": 24, "fourth": null, "fourth_percent": 0}, "nominal_atomic_percent": {"Ge": 43.0, "Se": 33.0, "Si": 24.0}, "method": "One cell of this glass, which learned potentials quenched from the melt and DFT then relaxed. One cell's values scatter about the glass's. The melts were cooled under a load, which was chosen to bring six trial glasses near their measured densities. So fast a quench leaves more disorder than a real glass has, and the composition may really crystallise or unmix. The cells were relaxed in r²SCAN+rVV10 at one k-point, without spin, first by VASP and then more tightly by our DFT code, which moved this cell's atoms by up to 0.06 Å. The density, the neighbours, the spectrum and HSE06's levels are our DFT code's, of the cells as it left them. The moduli, the formation energy and any dielectric constant are VASP's, of the cells as VASP had left them. A cell counts as relaxed if no force is over 0.15 eV/Å. A learned potential proposes how the ions follow a strain or a field, and directions in which it slides are pinned. That can leave one cell's modulus a fifth too high. The moduli are Voigt's averages, an upper bound. Neighbours are counted within 0.4 Å of the sum of their covalent radii but not across four-membered rings, and their means are over the atoms. The mean bond length averages each kind of bond's median. The formation energy is from the elements' crystals and molecules, whose runs had their own cutoff and k-meshes, with no correction. The electrons' responses are plain r²SCAN's. The spectrum is our DFT code's, of independent electrons on a 2×2×2 mesh, with the empty bands raised by HSE06's shift. Tauc's line is fitted where α is 100,000 to 400,000 per cm. The index is at 1550 nm, from that spectrum alone. The index leaves out the defects' absorption, below the Tauc gap or under 0.25 eV in r²SCAN. From that cut up to the foot of the range of Tauc's fit, or to 0.2 eV above the cut if that is higher, ε₂ is capped by a curve of Tauc's form, (1 − cut/E)², which is scaled to meet the spectrum there, so that ε₂ falls to zero with no step. That shape is a choice. The cut, and the share of ε₂ that the cap keeps, are the whole glass's. A nearly gapless cell's index can be a fifth from the others'. In plain r²SCAN this cell's gap is 0.39 eV at Γ, but 0.04 eV on the spectrum's mesh, so a gap at Γ overstates its band gap.", "check_against_measurements": {"summary": "Against measurements on chalcogenide films and glasses, this method's mean error, and its root-mean-square error in a change, were: density 3% low and 4% (32 cases, and 1 with no value); Young's modulus 14% low and 20% (32 cases); index 7% high and 11% (18 cases); dielectric constant κ 4% high and 24% (8 cases, and 2 with no value); Tauc gap 22% low and 29% (27 cases). Over amorphous materials of all sorts, they were 1% high and 2% for 50 bond lengths, and 1% high and 13% for 53 coordination numbers. Between like materials the Tauc gap did no better than predicting no change. There were too few cases to judge dielectric constant κ. No formation energy or thermal conductivity was compared. The check didn't have the cap on the spectrum, or our DFT code's relaxation, spectra and levels, so the errors with those are untested.", "properties": {"density": {"bar": "met", "least_change_taken_as_resolved": "10%"}, "Young's modulus": {"bar": "missed, with an error in a change of 20%, against a bar of 13% and 44% for predicting no change", "least_change_taken_as_resolved": "22%"}, "refractive index": {"bar": "missed, with an error in a change of 11%, against a bar of 3.5% and 22% for predicting no change", "least_change_taken_as_resolved": "13%"}, "mean bond length": {"bar": "missed, with an error in a change of 2.7% among films, against a bar of 2% and 22% for predicting no change", "least_change_taken_as_resolved": "4%"}, "mean coordination number": {"bar": "missed, with an error in a change of 13% (15% among films), against a bar of 10% and 69% for predicting no change", "least_change_taken_as_resolved": "17%"}}, "failed": {"Tauc gap, between like materials": "an error in a change of 29%, against a bar of 9% and 24% for predicting no change"}}, "atoms_in_the_cell": {"Ge": 43, "Se": 33, "Si": 24}, "density_g_per_cm3": 4.297, "youngs_modulus_gpa": null, "mean_coordination": 3.32, "mean_bond_length_angstrom": 2.416, "formation_energy_ev_per_atom": -0.027, "refractive_index": 3.581, "tauc_gap_ev": null, "bulk_modulus_gpa": null, "shear_modulus_gpa": null, "hse06_gap_between_levels_at_gamma_ev": 0.537, "failures": ["It gave no response to a field. As VASP had left it, its gap in r²SCAN is under 0.25 eV, which is too narrow for a finite field."], "structure_from_the_learned_potential": {"cubic_cell_side_angstrom": 13.634, "positions_angstrom": {"Ge": [[11.453, 2.847, 11.902], [6.234, 1.924, 0.84], [8.707, 10.76, 12.675], [3.841, 9.6, 10.925], [5.752, 5.372, 11.558], [2.484, 12.384, 12.933], [11.574, 10.858, 1.532], [11.772, 7.861, 9.68], [0.091, 9.493, 4.551], [6.224, 5.872, 2.88], [2.704, 2.712, 13.172], [9.477, 0.438, 2.593], [7.878, 8.457, 4.921], [10.947, 9.825, 12.966], [8.624, 3.19, 9.219], [2.332, 12.359, 2.935], [11.68, 7.042, 12.195], [8.556, 2.558, 1.312], [9.54, 5.944, 12.945], [13.614, 9.592, 2.044], [4.58, 12.925, 3.673], [4.721, 5.908, 4.952], [10.826, 2.043, 9.622], [4.931, 12.301, 13.41], [13.258, 6.51, 8.125], [12.948, 2.464, 8.382], [1.955, 10.735, 1.104], [7.297, 8.921, 13.605], [0.496, 1.547, 4.907], [1.248, 0.856, 8.85], [12.875, 4.846, 11.662], [5.101, 9.876, 13.143], [1.186, 0.865, 13.588], [11.304, 9.856, 5.246], [13.231, 12.792, 7.964], [13.093, 7.451, 0.813], [7.42, 3.341, 11.36], [7.629, 7.944, 2.325], [3.304, 5.335, 7.464], [1.373, 4.755, 12.873], [3.099, 5.855, 11.522], [7.586, 7.083, 11.955], [1.419, 1.008, 2.527]], "Se": [[9.748, 13.538, 9.935], [10.075, 10.03, 3.183], [0.119, 10.43, 8.111], [2.526, 11.611, 10.664], [8.109, 10.41, 10.307], [9.734, 5.232, 8.171], [2.426, 1.559, 6.572], [5.818, 10.997, 4.451], [12.823, 0.858, 12.257], [10.59, 2.483, 5.097], [7.965, 12.342, 1.739], [13.018, 13.03, 5.428], [8.022, 10.299, 7.055], [1.299, 5.999, 1.242], [8.93, 13.265, 5.615], [12.747, 10.87, 11.76], [2.315, 4.33, 9.606], [5.671, 13.369, 7.408], [7.252, 2.897, 7.274], [4.81, 5.381, 0.96], [1.826, 7.533, 7.694], [2.072, 7.979, 11.169], [3.951, 2.077, 11.246], [3.662, 8.161, 4.559], [11.507, 6.233, 2.479], [11.648, 13.266, 1.756], [4.657, 9.466, 8.622], [3.188, 2.618, 3.196], [3.645, 9.044, 1.152], [1.087, 5.6, 4.661], [5.455, 5.624, 9.005], [6.36, 13.018, 11.612], [2.719, 11.533, 6.585]], "Si": [[6.15, 7.734, 8.416], [10.026, 7.962, 5.956], [12.57, 3.089, 6.099], [9.304, 3.532, 12.861], [1.612, 7.715, 5.347], [12.077, 10.25, 9.665], [6.019, 1.571, 12.121], [10.024, 11.486, 6.621], [12.844, 5.421, 5.949], [8.026, 4.95, 6.533], [9.796, 7.579, 8.399], [5.947, 13.387, 1.692], [1.212, 11.585, 4.883], [6.996, 12.088, 6.026], [6.593, 6.862, 6.229], [10.981, 6.18, 4.81], [7.984, 8.177, 9.816], [8.27, 4.505, 2.691], [9.427, 4.463, 4.728], [9.311, 6.333, 1.669], [11.006, 12.112, 8.673], [0.018, 4.541, 9.422], [4.285, 3.172, 1.273], [3.882, 13.394, 5.968]]}}, "structure_relaxed_by_dft": {"cubic_cell_side_angstrom": 13.526, "positions_angstrom": {"Ge": [[11.294, 2.781, 11.647], [6.174, 1.868, 0.851], [8.575, 10.629, 12.674], [3.813, 9.393, 10.804], [5.726, 5.359, 11.271], [2.405, 12.333, 12.694], [11.474, 10.813, 1.541], [11.725, 7.775, 9.599], [0.091, 9.562, 4.481], [6.104, 5.758, 2.84], [2.459, 2.387, 13.433], [9.332, 0.326, 2.545], [7.837, 8.574, 4.855], [10.821, 9.721, 12.899], [8.336, 3.15, 9.067], [2.21, 12.552, 2.868], [11.645, 6.894, 12.063], [8.493, 2.465, 1.31], [9.479, 5.835, 12.823], [0.022, 9.617, 1.992], [4.522, 12.854, 3.637], [4.723, 6.107, 4.951], [10.542, 2.088, 9.389], [4.828, 12.185, 13.17], [13.248, 6.466, 8.055], [12.726, 2.507, 8.353], [1.994, 10.779, 1.088], [7.178, 8.758, 0.029], [0.827, 1.643, 5.131], [0.881, 0.947, 9.462], [12.838, 4.733, 11.65], [5.045, 9.772, 12.976], [0.723, 0.539, 0.082], [11.25, 9.8, 5.253], [13.14, 12.731, 8.113], [13.039, 7.494, 0.729], [7.242, 3.308, 11.261], [7.48, 7.806, 2.321], [2.832, 4.969, 6.397], [1.404, 4.554, 12.921], [3.102, 5.497, 11.358], [7.534, 7.01, 11.865], [1.519, 1.555, 2.714]], "Se": [[9.535, 13.456, 9.794], [9.979, 10.028, 3.225], [0.127, 10.344, 8.071], [2.501, 11.394, 10.483], [8.004, 10.373, 10.286], [9.641, 5.137, 8.133], [2.666, 1.584, 6.772], [5.847, 10.93, 4.404], [12.7, 0.738, 11.59], [10.712, 2.443, 4.875], [7.866, 12.127, 1.564], [13.001, 13.106, 5.592], [8.008, 10.226, 7.118], [1.421, 6.181, 1.132], [8.925, 13.182, 5.656], [12.72, 10.694, 11.78], [2.38, 4.221, 9.344], [5.689, 13.217, 7.449], [7.097, 2.834, 7.034], [4.814, 5.261, 0.87], [1.947, 7.309, 7.467], [2.14, 7.694, 11.067], [3.719, 1.986, 11.377], [3.667, 8.296, 4.479], [11.393, 6.282, 2.467], [11.578, 13.208, 1.727], [4.625, 9.364, 8.518], [3.636, 2.735, 3.545], [3.713, 9.113, 1.274], [1.064, 5.635, 4.466], [5.476, 5.482, 8.848], [6.257, 12.953, 11.384], [2.749, 11.438, 6.5]], "Si": [[6.102, 7.621, 8.375], [9.915, 7.937, 5.96], [12.594, 3.091, 6.06], [9.191, 3.447, 12.722], [1.604, 7.799, 5.221], [12.022, 10.148, 9.656], [5.85, 1.551, 12.039], [9.994, 11.393, 6.637], [12.766, 5.426, 5.902], [7.968, 4.882, 6.437], [9.715, 7.488, 8.358], [5.847, 13.194, 1.603], [1.208, 11.659, 4.844], [6.994, 11.985, 6.029], [6.658, 6.89, 6.188], [10.881, 6.166, 4.781], [7.914, 8.14, 9.765], [8.172, 4.4, 2.692], [9.414, 4.367, 4.683], [9.188, 6.244, 1.645], [10.916, 12.005, 8.69], [0.124, 4.512, 9.392], [4.246, 3.099, 1.391], [3.936, 13.34, 5.975]]}}, "structure_as_vasp_had_left_it": {"cubic_cell_side_angstrom": 13.537, "positions_angstrom": {"Ge": [[11.303, 2.79, 11.662], [6.19, 1.878, 0.858], [8.6, 10.667, 12.665], [3.818, 9.41, 10.815], [5.734, 5.375, 11.291], [2.409, 12.35, 12.705], [11.496, 10.775, 1.523], [11.729, 7.774, 9.605], [0.096, 9.576, 4.486], [6.111, 5.77, 2.85], [2.47, 2.386, 13.447], [9.382, 0.33, 2.557], [7.858, 8.557, 4.884], [10.835, 9.7, 12.875], [8.343, 3.157, 9.08], [2.205, 12.576, 2.864], [11.656, 6.928, 12.086], [8.515, 2.473, 1.318], [9.491, 5.848, 12.838], [0.041, 9.603, 1.997], [4.519, 12.877, 3.638], [4.716, 6.111, 4.956], [10.551, 2.092, 9.401], [4.839, 12.206, 13.188], [13.255, 6.472, 8.063], [12.738, 2.513, 8.367], [2.001, 10.789, 1.088], [7.201, 8.789, 0.019], [0.825, 1.65, 5.133], [0.881, 0.939, 9.462], [12.847, 4.753, 11.674], [5.061, 9.792, 12.982], [0.72, 0.542, 0.085], [11.259, 9.802, 5.241], [13.137, 12.744, 8.108], [13.073, 7.477, 0.751], [7.248, 3.322, 11.276], [7.485, 7.832, 2.317], [2.823, 4.962, 6.403], [1.409, 4.553, 12.94], [3.106, 5.506, 11.377], [7.548, 7.028, 11.875], [1.507, 1.576, 2.708]], "Se": [[9.54, 13.467, 9.79], [9.989, 9.993, 3.204], [0.116, 10.356, 8.065], [2.512, 11.415, 10.486], [8.002, 10.384, 10.276], [9.655, 5.145, 8.135], [2.667, 1.588, 6.785], [5.821, 10.932, 4.408], [12.703, 0.744, 11.608], [10.704, 2.439, 4.913], [7.883, 12.147, 1.603], [13.003, 13.12, 5.584], [8.0, 10.211, 7.095], [1.446, 6.165, 1.155], [8.909, 13.176, 5.637], [12.726, 10.705, 11.763], [2.38, 4.227, 9.354], [5.691, 13.219, 7.458], [7.105, 2.838, 7.042], [4.828, 5.273, 0.869], [1.942, 7.318, 7.475], [2.145, 7.706, 11.089], [3.729, 1.982, 11.382], [3.654, 8.299, 4.473], [11.406, 6.274, 2.481], [11.61, 13.169, 1.711], [4.62, 9.366, 8.521], [3.636, 2.748, 3.548], [3.731, 9.129, 1.275], [1.053, 5.641, 4.474], [5.477, 5.486, 8.863], [6.281, 12.973, 11.403], [2.74, 11.456, 6.509]], "Si": [[6.098, 7.627, 8.389], [9.94, 7.932, 5.974], [12.6, 3.095, 6.071], [9.201, 3.459, 12.735], [1.598, 7.802, 5.23], [12.018, 10.152, 9.643], [5.859, 1.558, 12.053], [9.988, 11.395, 6.623], [12.773, 5.425, 5.912], [7.975, 4.887, 6.448], [9.718, 7.496, 8.361], [5.866, 13.21, 1.613], [1.206, 11.68, 4.847], [6.977, 11.985, 6.023], [6.647, 6.889, 6.211], [10.892, 6.159, 4.789], [7.918, 8.149, 9.763], [8.183, 4.412, 2.7], [9.417, 4.37, 4.694], [9.202, 6.255, 1.656], [10.909, 12.009, 8.679], [0.124, 4.522, 9.409], [4.257, 3.109, 1.396], [3.934, 13.355, 5.986]]}}, "notes_on_the_results": {"why_null": "Values of tauc_gap_ev that aren't known to be sound are left out. Values of youngs_modulus_gpa, bulk_modulus_gpa and shear_modulus_gpa that aren't known to be sound are left out."}, "run_times": ["melt and quench on a learned NEP in LAMMPS, and an anneal on PET-MAD-S 1.6, 6 runs (100 atoms): 957 to 1,515 s each on 4 vCPUs (AMD EPYC, Intel Xeon).", "r²SCAN+rVV10 relaxation in our DFT code, 6 runs (100 atoms): 53 to 224 s each on 8 vCPUs (AMD EPYC, Intel Xeon).", "r²SCAN optical spectrum and HSE06 levels in our DFT code, 6 runs (100 atoms): 89 to 162 s each on 16 vCPUs (AMD EPYC, Intel Xeon)."]}